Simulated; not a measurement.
{"formula": "C15H10ClNO4S", "space_group": "P-1", "property": "refractive index and optical absorption", "method": {"name": "r²SCAN+rVV10 by independent particles, moved to HSE06's gap, without excitons, local fields, phonons or spin–orbit coupling", "program": "dft", "known_error": "In our tests on three crystals of molecules or rare-gas atoms the refractive index was 6 to 9% too high, partly because their relaxed cells are denser than the measured ones."}, "notes": ["Local fields, which are strong in a molecule or a molecular ion, would lower the index most along its bonds, and can halve the birefringence, though they hardly changed a carbonate's.", "The onsets rest on HSE06's gap, which is too narrow in such crystals, and leave out excitons, which lower a real edge and so take back much of that error, or reverse it. In our two tests, that gap lay 0.3 and 0.4 eV above the measured edge of absorption.", "Coordinates of k are in the reciprocal axes of the conventional cell."], "caution": "The crystal's structure or ground state is in some doubt; see the notes after the results.", "values": {"refractive_index_at_long_wavelengths": 1.87, "electronic_permittivity": 3.54, "refractive_index_at_589_nm": 1.98, "refractive_index_at_589_nm_by_polarisation": {"at 38° from a": 1.59, "at 4° from c": 1.96, "at 39° from b": 2.4}, "birefringence_at_long_wavelengths": 0.576, "birefringence_at_589_nm": 0.816, "abbe_number": 6.0, "onset_of_direct_absorption_at_1_per_μm_eV": 2.77, "onset_above_band_gap_eV": 0.11, "onset_of_direct_absorption_at_10_per_μm_eV": 2.87, "direct_absorption_at_589_nm_per_μm": 0, "efficiency_of_an_ideal_solar_cell_0.5_μm_thick_by_direct_absorption_percent": 7.0}, "structure": {"cell": {"a": 4.588, "b": 11.802, "c": 12.535, "alpha": 79.53, "beta": 87.26, "gamma": 89.32}, "sites": [["C", "2i", -0.0294, 0.1831, 0.3586], ["C", "2i", 0.1115, 0.0891, 0.3156], ["C", "2i", 0.1131, 0.5915, 0.2852], ["C", "2i", 0.0927, 0.0783, 0.2063], ["C", "2i", 0.2333, 0.7451, 0.698], ["C", "2i", 0.1773, 0.6341, 0.1758], ["C", "2i", 0.2248, 0.9881, 0.1649], ["C", "2i", 0.2713, 0.0058, 0.3829], ["C", "2i", 0.2571, 0.497, 0.3407], ["C", "2i", 0.3613, 0.6516, 0.6511], ["C", "2i", 0.4618, 0.5158, 0.8254], ["C", "2i", 0.3838, 0.907, 0.2334], ["C", "2i", 0.4076, 0.9163, 0.342], ["C", "2i", 0.3943, 0.5808, 0.1215], ["C", "2i", 0.5316, 0.5585, 0.7157], ["H", "2i", 0.0837, 0.7398, 0.5243], ["H", "2i", 0.0628, 0.7087, 0.1343], ["H", "2i", 0.2141, 0.4676, 0.4269], ["H", "2i", 0.2862, 0.5539, 0.8678], ["H", "2i", 0.2074, 0.982, 0.0803], ["H", "2i", 0.2824, 0.0123, 0.4675], ["H", "2i", 0.5099, 0.7442, 0.8312], ["H", "2i", 0.4682, 0.1471, 0.6046], ["H", "2i", 0.5099, 0.1634, 0.798], ["H", "2i", 0.544, 0.3836, 0.9622], ["O", "2i", 0.0511, 0.1977, 0.4553], ["O", "2i", 0.2097, 0.8451, 0.9678], ["O", "2i", 0.1589, 0.2797, 0.0893], ["O", "2i", 0.323, 0.6478, 0.5536], ["N", "2i", 0.311, 0.7664, 0.7997], ["S", "2i", -0.0648, 0.1922, 0.1186], ["Cl", "2i", 0.1499, 0.339, 0.6459]], "relaxed_in": "r²SCAN+rVV10", "starting_structure": "a measured one from the Crystallography Open Database"}, "ground_state": {"method": "r²SCAN+rVV10", "program": "dft", "energy_above_hull_meV_per_atom": 291, "magnetic_order": "none"}, "notes_on_the_results": {"notes": ["Every transition is moved up by 0.73 eV, which makes the least direct gap 2.77 eV, as in HSE06. The band gap in HSE06 is 2.66 eV, and without phonons nothing is absorbed between the two.", "The transition across r²SCAN+rVV10's least direct gap, at the zone-boundary point k = (0, 0, 0.5), is weak: its Kane energy 2|p|²/m is 0.74 eV, as a mean over polarisations. The first transition at that point whose mean Kane energy is 1 eV or more lies 2.62 eV higher. But absorption is strong just above that gap, so the transition across the least direct gap doesn't describe the edge.", "Some polarisation reaches 1 per μm at 2.77 eV, and at 3.65 eV all of them do, a spread of 0.88 eV. The first polarisation lies at 41° from b and the last at 36° from a, 86° apart. In between, the strongest absorption falls back to 0.03 per μm, at 3.54 eV.", "Up to 10 eV, the mean ε₂, smoothed by 0.1 eV, has peaks of 2.8 at 3.0 eV, 2.1 at 4.5 eV, 3.9 at 6.0 eV and 1.8 at 7.3 eV.", "The mean indices, the absorption, its onsets and the efficiency are from n and k averaged over the three principal polarisations, whose permittivities are the eigenvalues of the complex tensor. The electronic permittivity is the mean of those eigenvalues in the static limit, and so needn't be the mean index squared.", "Sunlight (AM1.5G) offers 4.4 mA/cm² above the band gap of 2.66 eV, of which a film 500 nm thick on a mirror, with no reflection at its front, absorbs 3.2 by direct transitions. With only the radiative loss of a perfect absorber with that gap, a film's efficiency would be 7.0%.", "The remaining notes are on the crystal's structure and ground state.", "The crystal's relaxation moved far from the starting structure.", "Its volume ends 7% smaller than in the measured structure from which it began. The calculation leaves out thermal and zero-point expansion.", "In our tests on crystals of molecules, so narrow a gap in r²SCAN+rVV10 was typically 25 to 40% narrower than HSE06's, which may itself be too narrow."]}, "run_times": {"this_property": ["HSE06 single point with band energies (64 atoms, 20 k-points, bands at 6 k-points): 26 s on 32 vCPUs (AMD EPYC).", "r²SCAN+rVV10 single point with independent-particle optics (64 atoms, 24 k-points, 12-point k-mesh for the optics, 271 bands, k·p interpolation between the k-points): 74 s on 16 vCPUs (Intel Xeon).", "r²SCAN+rVV10 single point with independent-particle optics (64 atoms, 24 k-points, 1 k-point for the optics, 84 empty bands): 60 s on 16 vCPUs (Intel Xeon).", "Together these used 50 vCPU-minutes."]}}